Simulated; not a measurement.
{"formula": "YScAs2", "space_group": "R-3m", "property": "band gap", "method": {"name": "HSE06, without phonons or spin–orbit coupling", "program": "dft", "known_error": "In our tests HSE06 closed several narrow gaps, of up to 0.3 eV, and an optical one of 0.75 eV. A zero can also be false where the real crystal has a lower symmetry."}, "values": {"band_gap_eV": 0.0}, "structure": {"cell": {"a": 3.999, "c": 19.553}, "sites": [["Y", "3a", 0, 0, 0], ["Sc", "3b", 0, 0, 0.5], ["As", "6c", 0, 0, 0.245]], "relaxed_in": "r²SCAN", "starting_structure": "a calculated one from the Alexandria database"}, "ground_state": {"method": "r²SCAN", "program": "dft", "energy_above_hull_meV_per_atom": 17, "band_gap_eV": 0.0, "magnetic_order": "none"}, "run_times": {"this_property": ["HSE06 single point with band energies (4 atoms, 196 k-points, bands at 1 k-point): 25 s on 16 vCPUs (AMD EPYC)."]}}